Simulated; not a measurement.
{"formula": "Zr3O3N2", "space_group": "Cm", "property": "doping limits", "method": {"name": "r²SCAN supercells of the charged native defects, at one k-point, relaxed in VASP, given their energies by single points in our DFT code, corrected for their size, and set against HSE06's band edges", "program": "VASP 6.6.1 for the supercells' structures, with our DFT code for their energies, our DFT code for the band edges and the permittivity, and pydefect 0.10.1 for the correction", "known_error": "Where two crystals' limits differed by 0.75 eV or more, the one with the lower value had reached the higher measured carrier density in 26 of 26 p-type pairs, mostly against three oxides, and 36 of 47 n-type ones, and in wide gaps the limits can be too hopeful by 0.7 eV or more. Those tests had VASP's energies for the supercells, and not our DFT code's. The cells weren't relaxed again in our DFT code, which would usually change the energies only slightly."}, "notes": ["A limit is the Fermi level at which the first of these native defects costs nothing, and says nothing of whether a dopant dissolves or is shallow.", "The remaining notes are on the crystal's structure and ground state.", "The gap in r²SCAN is typically 20 to 30% too narrow, by our tests."], "values": {"host_band_gap_eV": 3.88, "p_type_limit_above_valence_band_eV": 2.41, "n_type_limit_below_conduction_band_eV": 1.46, "growth_for_these_limits": "the best for each doping"}, "structure": {"cell": {"a": 10.599, "b": 4.053, "c": 10.655, "beta": 90.39}, "sites": [["Zr", "2a", 0, 0, 0], ["Zr", "2a", 0.0025, 0, 0.3707], ["Zr", "2a", 0.0473, 0, 0.6823], ["Zr", "2a", 0.665, 0, 0.1903], ["Zr", "2a", 0.7147, 0, 0.4939], ["Zr", "2a", 0.7173, 0, 0.8711], ["O", "2a", 0.5504, 0, 0.0058], ["O", "2a", 0.6104, 0, 0.6866], ["O", "2a", 0.8093, 0, 0.046], ["O", "2a", 0.8124, 0, 0.3187], ["O", "2a", 0.8975, 0, 0.8155], ["O", "2a", 0.9018, 0, 0.5503], ["N", "2a", 0.0934, 0, 0.1785], ["N", "2a", 0.1531, 0, 0.8607], ["N", "2a", 0.1578, 0, 0.516], ["N", "2a", 0.5596, 0, 0.3595]], "relaxed_in": "r²SCAN", "starting_structure": "a calculated one from the Materials Project"}, "ground_state": {"method": "r²SCAN", "program": "our DFT code", "energy_above_hull_meV_per_atom": 3, "magnetic_order": "none"}, "notes_on_the_results": {"notes": ["The limits are from vacancies of Zr, O and N; interstitial Zr, O and N; the antisites O on N, O on Zr, N on Zr, Zr on O, Zr on N and N on O. Of the sites of Zr, O and N, only three each were calculated. Net charges are in brackets, with any spin. With its electrons paired, each is taken at its usual charges, or, if it has none, at growing charges of both signs, up to one that is too great for it, and beyond 4 only as far as its ions' full charges lead. Unpaired electrons are tried where one of those states has a level for them. A listed state needn't be the defect's stable one anywhere in the gap, and at a high charge may include carriers that the host traps beside it. The supercell has 80 atoms, and its images lie 10.6 Å apart. There, at one mean-value k-point, away from Γ, VASP relaxed 211 defect structures with PBEsol, and then, with r²SCAN, each defect's best at each charge that it held. A relaxation stops, often at its first step in the second functional, once it is predicted to gain under 4 meV more in the first or 8 meV in the second, and that gain is counted. One that runs out of steps may have up to 50 meV left. The size correction (after Kumagai and Oba) uses a static permittivity of 13 to 25 by axis.", "Aligned by the mean electrostatic potential, HSE06's valence-band top lies 0.50 eV below r²SCAN's, and its conduction-band bottom 0.30 eV above r²SCAN's, whose gap is 3.08 eV with the supercell's settings. HSE06 can make a gap this wide too narrow, and both limits too hopeful. In our tests the limits were up to 0.7 eV too hopeful in main-group oxides and nitrides, and the gaps fell shortest in salts, while those of titanates and a tantalate were about right. The chemical potentials are bounded by the crystal's competing phases, calculated in our DFT code with r²SCAN at 0 K, and by N₂ and O₂ at 1000 K and 1 bar, with free energies from CODATA and the NIST-JANAF tables. Any lower form of its own formula is ignored. These energies put the crystal 3 meV per atom above its competing phases of other formulas, which is within the functional's error, so it is taken as level with them, which narrows the chemical potentials' range or fixes them.", "The formation energies and limits are from single points in our DFT code with r²SCAN, at the same k-point, on the structures that VASP relaxed in that functional. The elements' energies are our DFT code's too, as the chemical potentials are. The structures, the spins and the orbitals that decide which states count are VASP's. So are r²SCAN's own gap and band edges above.", "p-type limit: 2.41 eV, counted from the valence-band top into the gap. With the Fermi level there, O on N (+) costs nothing. This is with chemical potentials, counted from the elements at 0 K, of −2.90 eV for Zr, −4.16 eV for O and −1.03 eV for N, in equilibrium with N₂ gas at 1000 K and 1 bar, solid ZrO₂ from the Materials Project and solid Zr₂ON₂ from the Materials Project.", "In that growth, with the Fermi level at the valence-band top, the formation energies, in the order in which the donors would pin it, are −2.41 eV for O on N (+), −4.29 eV for interstitial Zr (3+, spin 1/2), −4.26 eV for the N vacancy (3+), −2.70 eV for the O vacancy (2+), −7.98 eV for Zr on N (6+, spin 1/2), −6.45 eV for Zr on N (5+), −9.02 eV for Zr on N (7+), −2.54 eV for the N vacancy (2+, spin 1/2), −6.30 eV for Zr on O (5+, spin 1/2), −4.53 eV for Zr on O (4+), −4.09 eV for Zr on N (4+, spin 1/2), −5.91 eV for Zr on O (6+), −2.14 eV for Zr on O (3+, spin 1/2), −1.58 eV for Zr on N (3+), −0.50 eV for the O vacancy (+, spin 1/2), −0.33 eV for the N vacancy (+), 0.46 eV for Zr on O (2+), 0.57 eV for interstitial N (2+, spin 1/2), 4.23 eV for N on Zr (4+, spin 1/2), 2.21 eV for Zr on N (2+, spin 1/2), 6.14 eV for O on Zr (4+), 5.50 eV for N on Zr (3+), 6.86 eV for O on Zr (3+, spin 1/2), 6.93 eV for N on Zr (2+, spin 1/2), 3.76 eV for Zr on O (+, spin 1/2), 9.99 eV for O on Zr (2+, spin 1), 5.16 eV for Zr on N (+), 6.55 eV for N on Zr (+) and 11.54 eV for O on Zr (+, spin 1/2). The energy of interstitial N (3+) isn't given, since its structure may not be the lowest. The energy of interstitial Zr (4+) isn't given, since its structure may not be the lowest. The energy of interstitial N (+) isn't given, since its structure may not be the lowest. Where a defect costs more at a greater charge, by these energies it never takes that charge with the Fermi level in the gap. O on N (+) has 4 Zr at 2.16 to 2.23 Å, where N had 4 Zr at 2.12 to 2.17 Å.", "n-type limit: 1.46 eV, counted from the conduction-band bottom into the gap. With the Fermi level there, N on O (−) costs nothing. This is with chemical potentials, counted from the elements at 0 K, of −2.80 eV for Zr, −4.21 eV for O and −1.10 eV for N, in equilibrium with solid ZrO₂ from the Materials Project, solid Zr₂ON₂ from the Materials Project and solid ZrN from our own calculations. The limit depends on how stable solid ZrN really is, for which only a predicted structure was used.", "In that growth, with the Fermi level at the conduction-band bottom, the formation energies, in the order in which the acceptors would pin it, are −1.46 eV for N on O (−), −0.98 eV for the Zr vacancy (4−), −0.61 eV for O on Zr (6−), 1.54 eV for N on Zr (5−), 1.84 eV for N on Zr (4−, spin 1/2), 2.24 eV for O on Zr (4−), 1.21 eV for interstitial N (2−, spin 1/2), 2.89 eV for N on Zr (3−), 3.77 eV for the N vacancy (3−), 4.44 eV for O on Zr (3−, spin 1/2), 7.58 eV for Zr on O (4−), 4.55 eV for N on Zr (2−, spin 1/2), 7.06 eV for Zr on O (3−, spin 1/2), 7.65 eV for Zr on N (3−, spin 1), 6.48 eV for O on Zr (2−, spin 1), 6.67 eV for Zr on O (2−), 3.63 eV for the N vacancy (−), 7.72 eV for Zr on N (2−, spin 1/2), 6.11 eV for N on Zr (−), 6.96 eV for Zr on O (−, spin 1/2), 8.14 eV for Zr on N (−) and 9.56 eV for O on Zr (−, spin 1/2). The energy of interstitial N (−) isn't given, since its structure may not be the lowest. The energy of interstitial O (2−) isn't given, since its structure may not be the lowest. The energy of interstitial N (3−) isn't given, since its structure may not be the lowest. Where a defect costs more at a greater charge, by these energies it never takes that charge with the Fermi level in the gap. For N on Zr (7−) and a lower form of Zr on N (−) there is only a rough estimate from PBEsol, by which each would pin the Fermi level later. N on O (−) has 4 Zr at 2.05 to 2.23 Å, where O had 4 Zr at 2.10 to 2.30 Å.", "O on Zr (5+) is left out, since it doesn't hold that charge here, and takes electrons from the valence band or from distant atoms. The N vacancy (2−) is left out, since it doesn't hold that charge here, and gives electrons to the conduction band or to distant atoms. Whether a defect holds a charge was tested only in PBEsol or r²SCAN, so a state that is left out might be held with the Fermi level between r²SCAN's band edge and HSE06's. One of the runs for O on Zr (6−) gave no usable energy, so a cheaper form may have been missed. A hole or an electron in a wide orbital that is made of a band's own states is taken to move with that band's edge from r²SCAN to HSE06. The formation energies above include that change, which is 0.61 eV for the N vacancy (3−), 0.61 eV for the N vacancy (−), 0.61 eV for Zr on O (4−) and 0.30 eV for Zr on O (3−, spin 1/2)."]}, "run_times": {"this_property": ["Our DFT code, r²SCAN single point (16 atoms, 48 k-points): 8 s on 4 vCPUs (AMD EPYC).", "Our DFT code, HSE06 single point with band energies (16 atoms, 24 k-points, bands at 4 k-points): 72 s on 16 vCPUs (AMD EPYC).", "Our DFT code, r²SCAN single point with band energies (16 atoms, 98 k-points, bands at 4 k-points): 15 s on 4 vCPUs (AMD EPYC).", "Our DFT code, r²SCAN DFPT Γ-point phonons, permittivity and Born charges with their ground state (16 atoms, 48 k-points, further k-points of its own for the field's response): 48 s on 16 vCPUs (AMD EPYC).", "pydefect, finite-size charge corrections, 271 runs: 2 to 5 s each on 4 vCPUs, summing to 12 min.", "Our DFT code, r²SCAN single point, 58 runs (1 k-point): from 15 s (80 atoms) to 2.1 min (80 atoms, spin-polarised, charged cell) on 4 vCPUs (Intel Xeon), summing to 45 min.", "Its runs, timed or not, include those on the perfect crystal, and any on an element, but not those behind its hull of competing phases."]}}